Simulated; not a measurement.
{"formula": "K3Si(NO3)F6", "space_group": "P6_3/mmc", "property": "effective masses", "method": {"name": "r²SCAN without spin–orbit coupling or phonons, as the bare bands' conductivity masses, averaged over each edge's carriers at 300 K", "program": "The DFT code and BoltzTraP2 26.3.1"}, "notes": ["A carrier's mass is the harmonic mean over directions.", "The distance to the next band is the least at one k-point, among the states within 0.1 eV of the edge.", "A density-of-states mass gives the effective density of states at 300 K, and can lie under the conductivity mass where a band isn't parabolic.", "Values are capped at 50 mₑ. A heavier mass is only rough, and the interpolation's noise can make it far too light.", "The remaining notes are on the crystal's structure and ground state.", "The gap in r²SCAN is typically 20 to 30% too narrow, by our tests."], "caution": "Some of these results are doubtful; see the notes after them.", "values": {"electron_mass_mₑ": 7.8, "electron_masses_by_direction_mₑ": {"in the ab plane": 6.6, "along c": 13}, "electron_density_of_states_mass_mₑ": 5.7, "effective_density_of_conduction_states_at_300_K_per_cm3": 3.4e+20, "conduction_bottom_at": "Γ", "distance_to_the_next_conduction_band_eV": 0.0, "hole_mass_mₑ": 5.3, "hole_masses_by_direction_mₑ": {"in the ab plane": 3.5, "along c": "over 50"}, "hole_density_of_states_mass_mₑ": 7.0, "effective_density_of_valence_states_at_300_K_per_cm3": 4.7e+20, "valence_top_at": "Γ", "distance_to_the_next_valence_band_eV": 0.0}, "structure": {"cell": {"a": 5.588, "c": 14.282}, "sites": [["K", "2b", 0, 0, 0.25], ["K", "4f", "1/3", "2/3", 0.5902], ["Si", "2a", 0, 0, 0], ["N", "2c", "1/3", "2/3", 0.25], ["O", "6h", 0.4629, 0.9258, 0.25], ["F", "12k", 0.1431, 0.2862, 0.0684]], "relaxed_in": "r²SCAN", "starting_structure": "a calculated one from the Materials Project"}, "ground_state": {"method": "r²SCAN", "program": "dft", "energy_above_hull_meV_per_atom": 0, "magnetic_order": "none"}, "notes_on_the_results": {"notes": ["Holes, whose edge lies at Γ: 3.55 mₑ in the ab plane and 7900 along c, with a harmonic mean of 5.32. Their density-of-states mass, with all bands and valleys, is 7.01 mₑ. Two bands meet at the edge."], "on_the_method": {"known_error": "We have no test on bands as narrow as its electrons' and holes', whose masses depend strongly on the functional, and whose real carriers often hop as small polarons."}}, "run_times": {"this_property": ["r²SCAN single point with band energies, 4 runs (28 atoms, 32 k-points): from 11 s (bands at 20 k-points) to 48 s (bands at 320 k-points) on 16 vCPUs (AMD EPYC), summing to 1.9 min.", "BoltzTraP2, band interpolation and Boltzmann transport (28 atoms, 4 bands, 40 irreducible k-points): 4 s on 4 vCPUs (AMD EPYC).", "Together these used 30 vCPU-minutes."]}}